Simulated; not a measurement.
{"material": "monolayer Bi₂Se₃ on Ta(110)", "family": "contacts to monolayer semiconductors", "design": {"channel": "Bi2Se3", "contact": "Ta", "face": null}, "system": "monolayer Bi₂Se₃ on Ta(110)", "channel": "Bi₂Se₃", "contact": "Ta", "contact_structure": "bcc", "contact_face": "(110)", "method": "One unstrained sheet on a slab of the contact, relaxed in r²SCAN+rVV10 by our DFT code, with 0.1 eV of Gaussian smearing, from a structure that the learned potential PET-MAD had chosen and relaxed. The Fermi level and the electrostatic potential are from r²SCAN+rVV10 single points in our DFT code. The work of separation is from r²SCAN+rVV10 single points on the whole and its two parts, in our DFT code. The free sheet's HSE06 band edges, from our DFT code, with spin–orbit shifts from HSE06 runs with and without the coupling in our DFT code, are placed by the electrostatic potential at the sheet's innermost atoms. The values are the cells' weighted mean. The check against measurements used spin–orbit shifts from r²SCAN+rVV10 in VASP, and wasn't repeated with the shifts that are used here.", "check_against_measurements": {"summary": "Against published spectra of 18 monolayers on clean conductors (such as those of Bruix et al.), hole barriers were 0.20 eV off (root mean square, and 0.64 at worst), and the change from one channel to another 0.13 eV off, while three monolayer transistors' electron barriers (Xing et al. and Liu et al.) were 0.16 to 0.63 eV under the calculated ones. The change from one contact to another is much less sure: in those spectra it was 0.23 eV off, no better than predicting no change (0.20), and in devices, mostly of thicker flakes that were calculated as one sheet, it was 0.34 eV off against 0.42, a gain that rests on one laboratory's series, with only 5 of 14 large calculated changes measured at half their size or more. One more measured contact gave no result, as its relaxation didn't settle. A later comparison, with one spectrum each of MoSSe, WSSe, PtTe₂, phosphorene, arsenene and PbI₂ (such as that of Sakano et al.), was worse: their hole barriers were 0.38 eV off (0.73 for phosphorene), and a change of channel 0.41 eV, against 0.73 for predicting none. Beyond those, only the dichalcogenides of Mo and W, PtSe₂, InSe and GaSe were compared. The other properties, the metallic compounds and most of the other contacts weren't.", "properties": {"electron barrier": {"bar": "missed, with an error of 0.23 eV in a change of contact in spectra, against 0.20 for predicting no change, though it met the bar in devices and, over all the spectra, for a change of channel", "least_change_taken_as_resolved": "0.45 eV"}, "hole barrier": {"bar": "missed, with an error of 0.23 eV in a change of contact in spectra, against 0.20 for predicting no change, though it met the bar in devices and, over all the spectra, for a change of channel", "least_change_taken_as_resolved": "0.45 eV"}}, "failed": {"a barrier's change between two contacts, against spectra": "an error in a change of 0.23 eV, against a bar of 0.40 and 0.20 for predicting no change, though it beat that against devices"}}, "limits": "This is an ideal, clean and static contact to an undoped sheet, unlike a metal that is evaporated straight onto one. The free sheet's edges are moved rigidly, which leaves out the contact's screening of the gap and the mixing of their states. Barriers read from transistors can be far lower. Only pure Fe, Co and Ni have spin, and no charge density wave is looked for, though a contact's free top layer can relax into one. The sheet can shift one thin slab's work function by up to about 0.3 eV.", "caution": "Some of these results are doubtful; see the notes after them.", "definitions": "The electron barrier is the sheet's conduction edge less the Fermi level, and the hole barrier the Fermi level less its valence edge. The spacing is between the two facing planes of atoms. The work of separation parts the two without letting either relax.", "free_sheet": {"structure": "quintuple layer", "lattice_A": [4.129, 4.129], "ionisation_energy_eV": 6.283, "electron_affinity_eV": 5.511}, "values": {"electron_barrier_eV": -0.515, "hole_barrier_eV": 1.287, "work_function_of_slab_underside_eV": 4.917, "vacuum_level_change_on_adding_sheet_eV": 0.185, "rigid_work_of_separation_J_per_m2": 5.344, "spacing_between_outer_planes_A": 1.891}, "cells": [{"contact_thickness": "4 planes", "contact_strains": [0.023, 0.0023], "area_A2": 118.14, "weight": 0.5, "values": {"electron_barrier_eV": -0.586, "hole_barrier_eV": 1.357, "work_function_of_slab_underside_eV": 4.92, "vacuum_level_change_on_adding_sheet_eV": 0.105, "rigid_work_of_separation_J_per_m2": 5.55, "spacing_between_outer_planes_A": 1.9}, "largest_force_eV_per_A": 0.017, "structure_from_learned_potential": {"cell_A": [[-2.065, 10.729, 0.0], [-10.324, -3.576, 0.0], [0.0, 0.0, 31.329]], "symbols": ["Bi", "Bi", "Se", "Se", "Se", "Bi", "Bi", "Se", "Se", "Se", "Bi", "Bi", "Se", "Se", "Se", "Bi", "Bi", "Se", "Se", "Se", "Bi", "Bi", "Se", "Se", "Se", "Bi", "Bi", "Se", "Se", "Se", "Bi", "Bi", "Se", "Se", "Se", "Bi", "Bi", "Se", "Se", "Se", "Ta", "Ta", "Ta", "Ta", "Ta", "Ta", "Ta", "Ta", "Ta", "Ta", "Ta", "Ta", "Ta", "Ta", "Ta", "Ta", "Ta", "Ta", "Ta", "Ta", "Ta", "Ta", "Ta", "Ta", "Ta", "Ta", "Ta", "Ta", "Ta", "Ta", "Ta", "Ta", "Ta", "Ta", "Ta", "Ta", "Ta", "Ta", "Ta", "Ta", "Ta", "Ta", "Ta", "Ta", "Ta", "Ta", "Ta", "Ta", "Ta", "Ta", "Ta", "Ta", "Ta", "Ta", "Ta", "Ta", "Ta", "Ta", "Ta", "Ta"], "positions_A": [[-11.504, 6.308, 22.663], [-7.89, 9.892, 18.146], [-11.536, 8.816, 20.834], [-10.853, 6.417, 15.79], [-9.536, 7.472, 24.204], [-13.607, 9.924, 22.752], [-11.037, 9.774, 18.328], [-13.671, 12.393, 20.825], [-13.095, 11.32, 15.688], [-11.531, 11.04, 24.301], [-7.392, 6.333, 22.706], [-5.309, 7.514, 19.319], [-7.356, 8.744, 20.682], [-7.323, 6.168, 15.69], [-5.483, 7.668, 24.212], [-9.604, 9.953, 22.651], [-7.274, 12.962, 18.695], [-9.525, 12.397, 20.994], [-9.312, 10.902, 15.719], [-7.384, 11.243, 24.235], [-11.563, 13.549, 22.747], [-10.579, 12.818, 18.45], [-11.613, 15.829, 20.784], [-11.177, 14.034, 15.647], [-9.414, 14.781, 24.313], [-3.292, 6.411, 22.645], [-0.731, 7.238, 19.071], [-3.336, 8.754, 20.64], [-2.531, 7.026, 15.809], [-1.332, 7.64, 24.3], [-5.351, 10.0, 22.664], [-3.645, 11.524, 16.332], [-5.232, 12.366, 20.597], [-5.824, 9.121, 15.66], [-3.318, 11.174, 24.24], [-7.342, 13.599, 22.842], [-4.236, 13.762, 18.412], [-7.411, 15.925, 20.646], [-7.492, 13.942, 15.772], [-5.306, 14.807, 24.329], [-3.805, 7.972, 13.84], [-2.498, 5.249, 13.896], [-1.261, 2.547, 13.849], [0.006, 0.034, 13.846], [-6.603, 7.633, 13.792], [-5.41, 5.035, 13.907], [-4.084, 2.372, 13.785], [-2.848, -0.148, 13.827], [-9.44, 7.368, 13.891], [-8.257, 4.774, 13.767], [-7.043, 2.138, 13.964], [-5.679, -0.516, 13.804], [-11.165, 4.496, 14.003], [-9.933, 1.859, 13.75], [-8.691, -0.777, 13.831], [-2.891, 9.298, 11.562], [-1.652, 6.676, 11.562], [-10.737, 0.477, 11.562], [-9.498, -2.146, 11.562], [-5.781, 9.06, 11.562], [-4.542, 6.437, 11.562], [-3.304, 3.815, 11.562], [-2.065, 1.192, 11.562], [-6.607, -1.907, 11.562], [-7.433, 6.199, 11.562], [-6.194, 3.576, 11.562], [-4.955, 0.954, 11.562], [-10.324, 5.96, 11.562], [-9.085, 3.338, 11.562], [-7.846, 0.715, 11.562], [0.0, 0.0, 9.187], [-11.15, 4.53, 9.187], [-9.911, 1.907, 9.187], [-8.672, -0.715, 9.187], [-2.891, -0.238, 9.187], [-3.716, 7.868, 9.187], [-2.478, 5.245, 9.187], [-1.239, 2.623, 9.187], [-5.781, -0.477, 9.187], [-6.607, 7.629, 9.187], [-5.368, 5.007, 9.187], [-4.13, 2.384, 9.187], [-9.498, 7.391, 9.187], [-8.259, 4.768, 9.187], [-7.02, 2.146, 9.187], [-9.498, -2.146, 7.0], [-10.324, 5.96, 7.0], [-9.085, 3.338, 7.0], [-7.846, 0.715, 7.0], [-2.065, 1.192, 7.0], [-2.891, 9.298, 7.0], [-1.652, 6.676, 7.0], [-10.737, 0.477, 7.0], [-4.955, 0.954, 7.0], [-5.781, 9.06, 7.0], [-4.542, 6.437, 7.0], [-3.304, 3.815, 7.0], [-6.607, -1.907, 7.0], [-7.433, 6.199, 7.0], [-6.194, 3.576, 7.0]]}, "structure_after_dft": {"cell_A": [[-2.065, 10.729, 0.0], [-10.324, -3.576, 0.0], [0.0, 0.0, 31.329]], "symbols": ["Bi", "Bi", "Se", "Se", "Se", "Bi", "Bi", "Se", "Se", "Se", "Bi", "Bi", "Se", "Se", "Se", "Bi", "Bi", "Se", "Se", "Se", "Bi", "Bi", "Se", "Se", "Se", "Bi", "Bi", "Se", "Se", "Se", "Bi", "Bi", "Se", "Se", "Se", "Bi", "Bi", "Se", "Se", "Se", "Ta", "Ta", "Ta", "Ta", "Ta", "Ta", "Ta", "Ta", "Ta", "Ta", "Ta", "Ta", "Ta", "Ta", "Ta", "Ta", "Ta", "Ta", "Ta", "Ta", "Ta", "Ta", "Ta", "Ta", "Ta", "Ta", "Ta", "Ta", "Ta", "Ta", "Ta", "Ta", "Ta", "Ta", "Ta", "Ta", "Ta", "Ta", "Ta", "Ta", "Ta", "Ta", "Ta", "Ta", "Ta", "Ta", "Ta", "Ta", "Ta", "Ta", "Ta", "Ta", "Ta", "Ta", "Ta", "Ta", "Ta", "Ta", "Ta", "Ta"], "positions_A": [[-11.462, 6.351, 22.576], [-7.804, 10.067, 18.129], [-11.45, 8.88, 20.798], [-10.856, 6.404, 15.8], [-9.507, 7.463, 24.179], [-13.562, 9.96, 22.673], [-10.927, 9.778, 18.262], [-13.654, 12.426, 20.787], [-13.011, 11.278, 15.699], [-11.558, 11.139, 24.263], [-7.355, 6.381, 22.683], [-5.359, 7.586, 19.275], [-7.384, 8.778, 20.679], [-7.316, 6.172, 15.721], [-5.45, 7.69, 24.201], [-9.568, 10.0, 22.687], [-7.203, 13.123, 18.713], [-9.525, 12.37, 20.996], [-9.323, 10.961, 15.73], [-7.313, 11.284, 24.209], [-11.539, 13.593, 22.662], [-10.549, 12.816, 18.433], [-11.531, 15.869, 20.68], [-11.163, 14.044, 15.662], [-9.376, 14.776, 24.226], [-3.269, 6.459, 22.55], [-0.72, 7.261, 19.03], [-3.329, 8.797, 20.564], [-2.556, 6.969, 15.849], [-1.331, 7.686, 24.2], [-5.32, 10.011, 22.651], [-3.584, 11.493, 16.269], [-5.177, 12.324, 20.549], [-5.781, 9.11, 15.69], [-3.249, 11.196, 24.168], [-7.311, 13.607, 22.735], [-4.196, 13.73, 18.328], [-7.418, 15.981, 20.586], [-7.474, 13.972, 15.77], [-5.287, 14.84, 24.208], [-3.796, 7.93, 13.849], [-2.474, 5.233, 13.89], [-1.249, 2.543, 13.835], [0.004, 0.003, 13.824], [-6.614, 7.646, 13.787], [-5.406, 5.039, 13.888], [-4.038, 2.36, 13.804], [-2.87, -0.185, 13.799], [-9.463, 7.383, 13.872], [-8.26, 4.793, 13.779], [-7.024, 2.169, 13.92], [-5.702, -0.514, 13.81], [-11.195, 4.496, 13.971], [-9.94, 1.883, 13.754], [-8.695, -0.741, 13.824], [-2.891, 9.298, 11.556], [-1.652, 6.676, 11.556], [-10.737, 0.477, 11.556], [-9.498, -2.146, 11.556], [-5.781, 9.06, 11.556], [-4.542, 6.437, 11.556], [-3.304, 3.815, 11.556], [-2.065, 1.192, 11.556], [-6.607, -1.907, 11.556], [-7.433, 6.199, 11.556], [-6.194, 3.576, 11.556], [-4.955, 0.954, 11.556], [-10.324, 5.96, 11.556], [-9.085, 3.338, 11.556], [-7.846, 0.715, 11.556], [0.0, 0.0, 9.267], [-11.15, 4.53, 9.267], [-9.911, 1.907, 9.267], [-8.672, -0.715, 9.267], [-2.891, -0.238, 9.267], [-3.716, 7.868, 9.267], [-2.478, 5.245, 9.267], [-1.239, 2.623, 9.267], [-5.781, -0.477, 9.267], [-6.607, 7.629, 9.267], [-5.368, 5.007, 9.267], [-4.13, 2.384, 9.267], [-9.498, 7.391, 9.267], [-8.259, 4.768, 9.267], [-7.02, 2.146, 9.267], [-9.498, -2.146, 7.066], [-10.324, 5.96, 7.066], [-9.085, 3.338, 7.066], [-7.846, 0.715, 7.066], [-2.065, 1.192, 7.066], [-2.891, 9.298, 7.066], [-1.652, 6.676, 7.066], [-10.737, 0.477, 7.066], [-4.955, 0.954, 7.066], [-5.781, 9.06, 7.066], [-4.542, 6.437, 7.066], [-3.304, 3.815, 7.066], [-6.607, -1.907, 7.066], [-7.433, 6.199, 7.066], [-6.194, 3.576, 7.066]]}}, {"contact_thickness": "5 planes", "contact_strains": [0.023, 0.0023], "area_A2": 118.14, "weight": 0.5, "values": {"electron_barrier_eV": -0.445, "hole_barrier_eV": 1.217, "work_function_of_slab_underside_eV": 4.913, "vacuum_level_change_on_adding_sheet_eV": 0.265, "rigid_work_of_separation_J_per_m2": 5.138, "spacing_between_outer_planes_A": 1.883}, "largest_force_eV_per_A": 0.068, "structure_from_learned_potential": {"cell_A": [[-2.065, 10.729, 0.0], [-10.324, -3.576, 0.0], [0.0, 0.0, 33.169]], "symbols": ["Bi", "Bi", "Se", "Se", "Se", "Bi", "Bi", "Se", "Se", "Se", "Bi", "Bi", "Se", "Se", "Se", "Bi", "Bi", "Se", "Se", "Se", "Bi", "Bi", "Se", "Se", "Se", "Bi", "Bi", "Se", "Se", "Se", "Bi", "Bi", "Se", "Se", "Se", "Bi", "Bi", "Se", "Se", "Se", "Ta", "Ta", "Ta", "Ta", "Ta", "Ta", "Ta", "Ta", "Ta", "Ta", "Ta", "Ta", "Ta", "Ta", "Ta", "Ta", "Ta", "Ta", "Ta", "Ta", "Ta", "Ta", "Ta", "Ta", "Ta", "Ta", "Ta", "Ta", "Ta", "Ta", "Ta", "Ta", "Ta", "Ta", "Ta", "Ta", "Ta", "Ta", "Ta", "Ta", "Ta", "Ta", "Ta", "Ta", "Ta", "Ta", "Ta", "Ta", "Ta", "Ta", "Ta", "Ta", "Ta", "Ta", "Ta", "Ta", "Ta", "Ta", "Ta", "Ta", "Ta", "Ta", "Ta", "Ta", "Ta", "Ta", "Ta", "Ta", "Ta", "Ta", "Ta", "Ta", "Ta", "Ta", "Ta"], "positions_A": [[-7.847, -0.475, 24.437], [-7.008, -0.883, 20.326], [-7.908, 1.965, 22.607], [-7.98, 0.724, 17.982], [-5.778, 0.825, 26.131], [-9.955, 3.098, 24.456], [-7.406, 3.984, 20.863], [-9.951, 5.57, 22.556], [-10.016, 3.577, 18.098], [-7.902, 4.284, 26.169], [-3.852, -0.415, 24.629], [-2.584, 0.288, 20.588], [-3.877, 1.919, 22.487], [-4.336, 0.792, 18.158], [-1.686, 0.835, 26.068], [-5.894, 3.193, 24.631], [-4.375, 4.064, 20.833], [-5.9, 5.704, 22.45], [-6.239, 3.57, 17.88], [-3.767, 4.405, 26.095], [-7.928, 6.763, 24.686], [-6.6, 8.765, 18.955], [-7.877, 9.015, 22.733], [-8.112, 6.437, 18.164], [-5.887, 7.977, 26.149], [0.374, -0.437, 24.489], [1.502, 0.557, 18.977], [0.437, 1.941, 22.722], [-1.115, -1.195, 18.068], [2.432, 0.804, 26.124], [-1.601, 3.116, 24.497], [-0.542, 2.556, 20.127], [-1.718, 5.665, 22.522], [-2.48, 3.554, 18.049], [0.332, 4.325, 26.056], [-3.703, 6.689, 24.596], [-1.561, 8.006, 21.099], [-3.648, 9.149, 22.493], [-4.384, 6.368, 17.994], [-1.749, 7.892, 26.093], [-3.726, 7.938, 16.126], [-2.505, 5.334, 16.175], [-1.185, 2.614, 16.047], [0.051, 0.08, 16.178], [-6.616, 7.618, 16.263], [-5.369, 5.041, 16.046], [-4.142, 2.456, 16.226], [-2.858, -0.187, 16.183], [-9.499, 7.35, 16.132], [-8.267, 4.682, 16.276], [-7.031, 2.082, 16.032], [-5.758, -0.507, 16.295], [-11.22, 4.599, 16.1], [-9.893, 1.824, 16.19], [-8.684, -0.866, 16.173], [-2.891, 9.298, 13.874], [-1.652, 6.676, 13.874], [-10.737, 0.477, 13.874], [-9.498, -2.146, 13.874], [-5.781, 9.06, 13.874], [-4.542, 6.437, 13.874], [-3.304, 3.815, 13.874], [-2.065, 1.192, 13.874], [-6.607, -1.907, 13.874], [-7.433, 6.199, 13.874], [-6.194, 3.576, 13.874], [-4.955, 0.954, 13.874], [-10.324, 5.96, 13.874], [-9.085, 3.338, 13.874], [-7.846, 0.715, 13.874], [0.0, 0.0, 11.547], [-11.15, 4.53, 11.547], [-9.911, 1.907, 11.547], [-8.672, -0.715, 11.547], [-2.891, -0.238, 11.547], [-3.716, 7.868, 11.547], [-2.478, 5.245, 11.547], [-1.239, 2.623, 11.547], [-5.781, -0.477, 11.547], [-6.607, 7.629, 11.547], [-5.368, 5.007, 11.547], [-4.13, 2.384, 11.547], [-9.498, 7.391, 11.547], [-8.259, 4.768, 11.547], [-7.02, 2.146, 11.547], [-9.498, -2.146, 9.182], [-10.324, 5.96, 9.182], [-9.085, 3.338, 9.182], [-7.846, 0.715, 9.182], [-2.065, 1.192, 9.182], [-2.891, 9.298, 9.182], [-1.652, 6.676, 9.182], [-10.737, 0.477, 9.182], [-4.955, 0.954, 9.182], [-5.781, 9.06, 9.182], [-4.542, 6.437, 9.182], [-3.304, 3.815, 9.182], [-6.607, -1.907, 9.182], [-7.433, 6.199, 9.182], [-6.194, 3.576, 9.182], [-8.672, -0.715, 7.0], [-9.498, 7.391, 7.0], [-8.259, 4.768, 7.0], [-7.02, 2.146, 7.0], [-1.239, 2.623, 7.0], [0.0, 0.0, 7.0], [-11.15, 4.53, 7.0], [-9.911, 1.907, 7.0], [-4.13, 2.384, 7.0], [-2.891, -0.238, 7.0], [-3.716, 7.868, 7.0], [-2.478, 5.245, 7.0], [-5.781, -0.477, 7.0], [-6.607, 7.629, 7.0], [-5.368, 5.007, 7.0]]}, "structure_after_dft": {"cell_A": [[-2.065, 10.729, 0.0], [-10.324, -3.576, 0.0], [0.0, 0.0, 33.169]], "symbols": ["Bi", "Bi", "Se", "Se", "Se", "Bi", "Bi", "Se", "Se", "Se", "Bi", "Bi", "Se", "Se", "Se", "Bi", "Bi", "Se", "Se", "Se", "Bi", "Bi", "Se", "Se", "Se", "Bi", "Bi", "Se", "Se", "Se", "Bi", "Bi", "Se", "Se", "Se", "Bi", "Bi", "Se", "Se", "Se", "Ta", "Ta", "Ta", "Ta", "Ta", "Ta", "Ta", "Ta", "Ta", "Ta", "Ta", "Ta", "Ta", "Ta", "Ta", "Ta", "Ta", "Ta", "Ta", "Ta", "Ta", "Ta", "Ta", "Ta", "Ta", "Ta", "Ta", "Ta", "Ta", "Ta", "Ta", "Ta", "Ta", "Ta", "Ta", "Ta", "Ta", "Ta", "Ta", "Ta", "Ta", "Ta", "Ta", "Ta", "Ta", "Ta", "Ta", "Ta", "Ta", "Ta", "Ta", "Ta", "Ta", "Ta", "Ta", "Ta", "Ta", "Ta", "Ta", "Ta", "Ta", "Ta", "Ta", "Ta", "Ta", "Ta", "Ta", "Ta", "Ta", "Ta", "Ta", "Ta", "Ta", "Ta", "Ta"], "positions_A": [[-7.002, -0.107, 24.376], [-6.798, -0.933, 20.492], [-6.92, 2.351, 22.435], [-7.779, 0.602, 18.029], [-4.858, 1.25, 26.025], [-9.02, 3.54, 24.329], [-6.446, 4.467, 20.863], [-9.053, 5.953, 22.417], [-9.899, 3.536, 18.142], [-6.928, 4.711, 26.025], [-2.92, 0.029, 24.541], [-2.198, 0.38, 20.424], [-2.865, 2.367, 22.305], [-4.298, 0.812, 18.23], [-0.786, 1.202, 25.93], [-4.964, 3.581, 24.485], [-3.38, 4.604, 20.782], [-4.958, 6.162, 22.508], [-6.232, 3.496, 17.934], [-2.804, 4.798, 25.958], [-6.995, 7.215, 24.542], [-6.321, 8.825, 18.897], [-7.018, 9.423, 22.585], [-7.836, 6.372, 18.055], [-4.974, 8.424, 26.02], [1.299, 0.04, 24.317], [1.946, 0.336, 18.972], [1.355, 2.384, 22.56], [-0.813, -1.413, 18.088], [3.283, 1.198, 26.02], [-0.695, 3.576, 24.346], [-0.208, 2.386, 18.935], [-0.784, 6.034, 22.531], [-2.747, 3.589, 17.977], [1.228, 4.741, 25.944], [-2.69, 7.108, 24.481], [-0.72, 8.473, 20.929], [-2.799, 9.605, 22.328], [-4.307, 6.347, 18.04], [-0.726, 8.332, 25.972], [-3.699, 7.894, 16.125], [-2.477, 5.304, 16.128], [-1.194, 2.636, 16.102], [0.053, 0.125, 16.259], [-6.578, 7.666, 16.196], [-5.391, 5.039, 16.108], [-4.18, 2.391, 16.189], [-2.858, -0.267, 16.276], [-9.466, 7.359, 16.154], [-8.289, 4.67, 16.219], [-7.065, 2.078, 16.053], [-5.768, -0.496, 16.302], [-11.2, 4.6, 16.2], [-9.917, 1.842, 16.201], [-8.694, -0.837, 16.174], [-2.891, 9.298, 13.882], [-1.652, 6.676, 13.882], [-10.737, 0.477, 13.882], [-9.498, -2.146, 13.882], [-5.781, 9.06, 13.882], [-4.542, 6.437, 13.882], [-3.304, 3.815, 13.882], [-2.065, 1.192, 13.882], [-6.607, -1.907, 13.882], [-7.433, 6.199, 13.882], [-6.194, 3.576, 13.882], [-4.955, 0.954, 13.882], [-10.324, 5.96, 13.882], [-9.085, 3.338, 13.882], [-7.846, 0.715, 13.882], [0.0, 0.0, 11.608], [-11.15, 4.53, 11.608], [-9.911, 1.907, 11.608], [-8.672, -0.715, 11.608], [-2.891, -0.238, 11.608], [-3.716, 7.868, 11.608], [-2.478, 5.245, 11.608], [-1.239, 2.623, 11.608], [-5.781, -0.477, 11.608], [-6.607, 7.629, 11.608], [-5.368, 5.007, 11.608], [-4.13, 2.384, 11.608], [-9.498, 7.391, 11.608], [-8.259, 4.768, 11.608], [-7.02, 2.146, 11.608], [-9.498, -2.146, 9.297], [-10.324, 5.96, 9.297], [-9.085, 3.338, 9.297], [-7.846, 0.715, 9.297], [-2.065, 1.192, 9.297], [-2.891, 9.298, 9.297], [-1.652, 6.676, 9.297], [-10.737, 0.477, 9.297], [-4.955, 0.954, 9.297], [-5.781, 9.06, 9.297], [-4.542, 6.437, 9.297], [-3.304, 3.815, 9.297], [-6.607, -1.907, 9.297], [-7.433, 6.199, 9.297], [-6.194, 3.576, 9.297], [-8.672, -0.715, 7.104], [-9.498, 7.391, 7.104], [-8.259, 4.768, 7.104], [-7.02, 2.146, 7.104], [-1.239, 2.623, 7.104], [0.0, 0.0, 7.104], [-11.15, 4.53, 7.104], [-9.911, 1.907, 7.104], [-4.13, 2.384, 7.104], [-2.891, -0.238, 7.104], [-3.716, 7.868, 7.104], [-2.478, 5.245, 7.104], [-5.781, -0.477, 7.104], [-6.607, 7.629, 7.104], [-5.368, 5.007, 7.104]]}}], "notes_on_the_results": {"notes": ["in the slab's own method the sheet's conduction edge lies at −0.01 eV from the Fermi level, so with 0.1 eV of smearing electrons enter that band and hold the Fermi level there; the electron barrier uses HSE06's edge with its spin–orbit shift, which lies at −0.51 eV from that one", "a negative electron barrier means that there is none, and its size is overstated, by up to 0.51 eV, since in the slab's own method, which has no spin–orbit coupling, that band begins to fill so much later", "a bond in the sheet has changed by over 10%, so the barriers only say where the free sheet's edges would lie"]}, "run_times": ["starting structure from the learned potential PET-MAD, 2 runs (100 to 115 atoms): 175 to 185 s each on 16 vCPUs (AMD EPYC).", "r²SCAN+rVV10 relaxation in our DFT code, 2 runs (100 to 115 atoms): 535 to 2,489 s each on 60 vCPUs (AMD EPYC).", "r²SCAN+rVV10 single point in our DFT code, 2 runs (100 to 115 atoms): 267 to 271 s each on 60 vCPUs (AMD EPYC, Intel Xeon).", "r²SCAN+rVV10 single points on the whole and its two parts in our DFT code, 2 runs (100 to 115 atoms): 200 to 235 s each on 60 vCPUs (AMD EPYC).", "HSE06 run on the free sheet of Bi₂Se₃ for its spin–orbit shifts, without the coupling, started from r²SCAN, in our DFT code (5 atoms): 58 s on 16 vCPUs (Intel Xeon).", "HSE06 run on the free sheet of Bi₂Se₃ for its spin–orbit shifts, with the coupling, started from r²SCAN, in our DFT code (5 atoms): 725 s on 16 vCPUs (Intel Xeon)."]}